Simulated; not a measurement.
{"formula": "Y2PtCu3Ga4", "space_group": "P-4m2", "property": "orbital make-up of the electronic states", "method": {"name": "r²SCAN, with Löwdin's projections of the states", "program": "our DFT code", "known_error": "In our tests on 61 crystals, our DFT code and VASP agreed within 0.05 eV on a centre and 1 point on a share nine times in ten, but another choice of orbitals often changes a share by 10 to 60% of itself, and typically moves a centre by 0.1 eV, or by 0.3 for an early metal's d and 0.7 for a metal's p."}, "notes": ["Our DFT code projects the states on free atoms' orbitals, made orthogonal by Löwdin's method, and our own script averages over energy, so counts and shares are approximate.", "A shell's centre is the mean energy of the middle 80% of its filled states, over all its element's atoms, and its marks are the means around their 10% and 90% points. Its count includes its share of the bonds, so a formally empty shell has one too.", "Energies are from the Fermi level, and states are counted down to −12 eV, or −17 for Y 4d, Ga 4s and Ga 4p. A shell may have gaps between its marks, so its centre is a mean and needn't be a level. Weight in a distant band can pull a mark far out, and the centre too.", "Densities of states are of both spins, and are converged to about 5%, except beside narrow peaks and in dips. Those at the Fermi level are averaged over about 0.1 eV, so beside a steep edge they take in its tail.", "The rest of the states lies in shells that aren't named, such as most elements' outer s, or in no orbital, as between the atoms. Most metals' empty p shells aren't projected on, so their neighbours' counts and shares take in part of that weight.", "The d shell of Y is wide enough to take in part of the neighbours' states, so its weight in the filled states and at the Fermi level can be too high.", "These states are calculated without spin–orbit coupling, which would split Pt 5d."], "values": {"filled_shells": {"Y 4d": {"electrons_per_atom": 2.1, "centre_eV": -2.44, "lower_mark_eV": -6.9, "upper_mark_eV": -0.3}, "Pt 5d": {"electrons_per_atom": 9.0, "centre_eV": -3.7, "lower_mark_eV": -5.3, "upper_mark_eV": -1.9}, "Cu 3d": {"electrons_per_atom": 9.7, "centre_eV": -3.47, "lower_mark_eV": -4.3, "upper_mark_eV": -2.5}, "Ga 4s": {"electrons_per_atom": 1.2, "centre_eV": -6.85, "lower_mark_eV": -9.3, "upper_mark_eV": -2.1}, "Ga 4p": {"electrons_per_atom": 2.5, "centre_eV": -3.05, "lower_mark_eV": -6.8, "upper_mark_eV": -0.5}}, "states_at_the_fermi_level_per_eV_per_atom": 0.46, "mean_states_per_eV_per_atom_in_ranges_from_the_fermi_level": {"−1.5 to 0 eV": 0.49, "−0.3 to 0 eV": 0.45, "0 to 0.3 eV": 0.47, "0 to 1.5 eV": 0.36}, "shares_at_the_fermi_level_percent": {"Ga 4p": 36, "Y 4d": 36, "Pt 5d": 9, "Cu 3d": 8, "Ga 4s": 3, "the rest": 8}, "states_at_the_fermi_level_per_eV_per_atom_of_its_element": {"Y 4d": 0.82, "Pt 5d": 0.41, "Cu 3d": 0.13, "Ga 4s": 0.04, "Ga 4p": 0.41}}, "structure": {"cell": {"a": 4.098, "c": 10.199}, "sites": [["Y", "2g", 0, 0.5, 0.253], ["Pt", "1a", 0, 0, 0], ["Cu", "1b", 0.5, 0.5, 0], ["Cu", "2g", 0, 0.5, 0.6317], ["Ga", "1c", 0.5, 0.5, 0.5], ["Ga", "1d", 0, 0, 0.5], ["Ga", "2g", 0, 0.5, 0.8632]], "relaxed_in": "r²SCAN", "starting_structure": "a calculated one from the Alexandria database"}, "ground_state": {"method": "r²SCAN", "program": "our DFT code", "energy_above_hull_meV_per_atom": 35, "magnetic_order": "none"}, "notes_on_the_results": {"notes": ["Within 1.5 eV of the Fermi level the density of states, per eV and atom and averaged over about 0.1 eV, is highest (0.56) at −0.85 eV. Within 1.5 eV of the Fermi level it is lowest (0.25) at the upper end of that range."]}, "run_times": {"this_property": ["Our DFT code, r²SCAN single point with density of states (10 atoms, 324 k-points, 1,792-point k-mesh for the density of states): 32 s on 16 vCPUs (AMD EPYC)."]}}